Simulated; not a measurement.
{"formula": "Nb2Ni3Si", "space_group": "P6_3/mmc", "property": "plasma frequency and Fermi velocity", "method": {"name": "r²SCAN", "program": "The DFT code and BoltzTraP2 26.3.1", "known_error": "In our tests on 28 metals, its plasma frequencies missed the measured ones by 13% in the median and were mostly too high, most of all in the magnets Fe and FeSn, at 1.7 and 2.6 times the measured."}, "notes": ["BoltzTraP2 interpolated the bands from 675 irreducible k-points. The sums over the Fermi surface are at 300 K, without spin–orbit coupling. The plasma frequency is Drude's, unscreened. All electrons are taken to have one mean free path λ, which isn't calculated. Correlations that make electrons heavier are left out.", "These are the figures of the magnetic order that is given, and can change much with that order.", "The remaining notes are on the crystal's structure and ground state.", "r²SCAN can give a metal moments that are too large, or that the real one lacks, and can choose the wrong order."], "values": {"plasma_frequency_eV": 3.11, "rms_fermi_velocity_1e5_m_per_s": 2.86, "resistivity_times_mean_free_path_1e-16_ohm_m2": 15.8, "lowest_plasma_frequency_eV": 2.77, "highest_plasma_frequency_eV": 3.69, "resistivity_times_mean_free_path_along_best_axis_1e-16_ohm_m2": 11.7, "resistivity_times_mean_free_path_along_worst_axis_1e-16_ohm_m2": 19.0, "spin_polarisation_of_current_percent": 6}, "structure": {"cell": {"a": 4.848, "c": 7.624}, "sites": [["Nb", "4f", "1/3", "2/3", 0.0632], ["Ni", "6h", 0.8314, 0.6628, 0.25], ["Si", "2a", 0, 0, 0]], "relaxed_in": "r²SCAN", "starting_structure": "a calculated one from the Materials Project"}, "ground_state": {"method": "r²SCAN", "program": "dft", "energy_above_hull_meV_per_atom": 9, "magnetic_order": "ferromagnetic"}, "notes_on_the_results": {"notes": ["The plasma frequency is 2.77 eV in the ab plane and 3.69 along c, with a root mean square of 3.11.", "The resistivity times λ is 19.0 × 10⁻¹⁶ Ω m² in the ab plane and 11.7 along c, with a harmonic mean of 15.8.", "The mean plasma frequency is 2.26 eV for the majority spin and 2.13 eV for the minority spin, which add in squares. In these sums the two spins have 0.34 and 0.25 states per eV and atom, with root-mean-square velocities of 2.73 and 3.02 × 10⁵ m/s. With one relaxation time, the current's spin polarisation is 6%, in favour of the majority spin."]}, "run_times": {"this_property": ["r²SCAN single point with band energies, 8 runs (12 atoms, 800 k-points, spin-polarised): from 18 s (bands at 56 k-points) to 45 s (bands at 320 k-points) on 16 vCPUs (AMD EPYC), summing to 3.7 min.", "BoltzTraP2, band interpolation and Boltzmann transport, 4 runs (12 atoms): from 5 s (15 bands, 56 irreducible k-points) to 13 s (16 bands, 675 irreducible k-points) on 4 vCPUs (AMD EPYC), summing to 31 s.", "Together these used 62 vCPU-minutes."]}}